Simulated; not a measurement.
{"formula": "ZnIn2F4", "space_group": "P2_1/m", "property": "band gap", "method": {"name": "HSE06, without phonons or spin–orbit coupling, but for the values that name the coupling", "program": "dft", "known_error": "In our tests on 31 oxides and halides of Zn, Cd, Ga, In, Ge, Sn or Sb, HSE06's gap was nearly always narrower than the measured one, by 0.55 eV on average."}, "notes": ["HSE06's band edges were sought on its k-mesh, at points where the ground state's bands lie at or near their edges, and where its own levels pointed to a narrower gap. So a place that symmetry doesn't fix is usually taken from those bands, and is only rough.", "Coordinates of k are in the reciprocal axes of the conventional cell."], "caution": "The crystal's structure or ground state is in some doubt; see the notes after the results.", "structure": {"cell": {"a": 4.983, "b": 5.566, "c": 8.356, "beta": 96.6}, "sites": [["Zn", "2e", 0.0731, 0.25, 0.1862], ["In", "2e", 0.3888, 0.25, 0.8413], ["In", "2e", 0.6832, 0.25, 0.4948], ["F", "2e", 0.4591, 0.25, 0.22], ["F", "2e", 0.969, 0.25, 0.9643], ["F", "4f", 0.0543, 0.5117, 0.6674]], "relaxed_in": "r²SCAN+rVV10", "starting_structure": "a calculated one from the Alexandria database"}, "values": {"band_gap_eV": 1.39, "gap_type": "indirect", "valence_top_at": "Γ", "conduction_bottom_at": "near k = (0, 0.35, 0)", "least_direct_gap_eV": 1.49, "least_direct_gap_at": "Γ", "band_gap_with_spin_orbit_eV": 1.37}, "ground_state": {"method": "r²SCAN+rVV10", "program": "dft", "energy_above_hull_meV_per_atom": 119, "band_gap_eV": 1.02, "magnetic_order": "none"}, "notes_on_the_results": {"notes": ["The gap with spin–orbit coupling is HSE06's, less the 0.02 eV that the coupling takes from the gap in r²SCAN on this structure.", "The remaining notes are on the crystal's structure and ground state.", "The crystal's strongest bonds, judged by their lengths, formed layers before its relaxation, and now form a three-dimensional network."]}, "run_times": {"this_property": ["HSE06 single point with band energies (14 atoms, 72 k-points, bands at 4 k-points): 55 s on 16 vCPUs (AMD EPYC).", "r²SCAN single point, 2 runs (14 atoms): 9 s (40 k-points) and 23 s (180 k-points) on 4 vCPUs (AMD EPYC).", "r²SCAN single point with band energies (14 atoms, 40 k-points, bands at 96 k-points): 8 s on 16 vCPUs (AMD EPYC).", "r²SCAN single point with band energies, 3 runs (14 atoms, 40 k-points): from 9 s (bands at 8 k-points) to 17 s (bands at 23 k-points) on 4 vCPUs (AMD EPYC), summing to 42 s.", "r²SCAN+SOC single point with band energies (14 atoms, 40 k-points, with a search for the band edges over many further k-points): 16 s on 16 vCPUs (AMD EPYC).", "Together these used 26 vCPU-minutes.", "Of these, the runs added for a study of the band edges with spin–orbit coupling (methods run: r²SCAN, r²SCAN+SOC) used 11 vCPU-minutes.", "A calculation may also rest on runs that weren't added for it."]}}